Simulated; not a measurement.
{"formula": "C14H8Cu2N14", "space_group": "P2_1/c", "property": "refractive index and optical absorption", "method": {"name": "r²SCAN+rVV10 by independent particles, moved to HSE06's gap, without excitons, local fields, phonons or spin–orbit coupling", "program": "dft", "known_error": "We have no test on magnets, and in our tests on 54 other crystals with direct gaps over 1.2 eV, it missed the refractive index measured below the gap by 3% on average."}, "notes": ["The onsets share the error of HSE06's gap. In our tests on 44 magnetic insulators of 3d metals, HSE06 missed the measured gap, mostly an edge of absorption, by 0.7 eV on average, and was usually too wide.", "The remaining notes are on the crystal's structure and ground state.", "Without a U, the gap in r²SCAN+rVV10 of a compound with moments on an open d shell can be several times too narrow.", "r²SCAN+rVV10 can choose the wrong magnetic order, or give one to a crystal that really has none."], "caution": "Some of these results are doubtful; see the notes after them.", "structure": {"cell": {"a": 6.787, "b": 9.609, "c": 16.229, "beta": 117.5}, "sites": [["Cu", "4e", 0.161, 0.1572, 0.353], ["C", "4e", 0.074, 0.63, 0.0344], ["C", "4e", 0.1365, 0.5631, 0.9739], ["C", "4e", 0.1475, 0.7252, 0.5666], ["C", "4e", 0.2804, 0.6099, 0.3248], ["C", "4e", 0.3072, 0.1896, 0.7236], ["C", "4e", 0.478, 0.5795, 0.8346], ["C", "4e", 0.4641, 0.1683, 0.0281], ["N", "4e", 0.0627, 0.063, 0.4402], ["N", "4e", 0.1404, 0.6249, 0.2489], ["N", "4e", 0.2352, 0.2273, 0.7726], ["N", "4e", 0.3398, 0.5167, 0.8422], ["N", "4e", 0.359, 0.154, 0.66], ["N", "4e", 0.3683, 0.2384, 0.9631], ["N", "4e", 0.4378, 0.5803, 0.4057], ["H", "4e", -0.0274, 0.152, 0.9828], ["H", "4e", 0.156, 0.7062, 0.6344], ["H", "4e", 0.2477, 0.6122, 0.9519], ["H", "4e", 0.3094, 0.7048, 0.5705]], "relaxed_in": "r²SCAN+rVV10", "starting_structure": "a measured one from the Crystallography Open Database"}, "values": {"refractive_index_at_long_wavelengths": 1.72, "electronic_permittivity": 2.96, "refractive_index_at_589_nm": 1.76, "refractive_index_at_589_nm_by_polarisation": {"along b": 1.67, "nearly perpendicular to the bc plane": 1.73, "at 5° from c": 1.86}, "birefringence_at_long_wavelengths": 0.167, "birefringence_at_589_nm": 0.186, "abbe_number": 25, "onset_of_direct_absorption_at_1_per_μm_eV": 3.52, "onset_above_band_gap_eV": 0.02, "onset_of_direct_absorption_at_10_per_μm_eV": 3.85, "direct_absorption_at_589_nm_per_μm": 0, "efficiency_of_an_ideal_solar_cell_0.5_μm_thick_by_direct_absorption_percent": 1.1}, "ground_state": {"method": "r²SCAN+rVV10", "program": "dft", "energy_above_hull_meV_per_atom": 336, "magnetic_order": "antiferromagnetic"}, "notes_on_the_results": {"notes": ["Every transition is moved up by 1.99 eV, which makes the least direct gap 3.51 eV, as in HSE06. That is also its band gap, to within 0.02 eV.", "The transition across r²SCAN+rVV10's least direct gap, at Γ, is weak: its Kane energy 2|p|²/m is 0.02 eV, as a mean over polarisations. No transition at that point up to 3.0 eV higher has a mean Kane energy of 1 eV.", "The polarisations' onsets lie close together: their spread, from where one reaches 1 per μm to where all do, is 0.07 eV.", "Up to 11 eV, the mean ε₂, smoothed by 0.1 eV, has 5 peaks, of which the lowest in energy and the most prominent are 0.86 at 3.9 eV, 1.9 at 6.1 eV, 5.4 at 8.4 eV and 1.7 at 9.8 eV.", "The shift exceeds the gap that it corrects, so the strength of the absorption near the edge is uncertain. Where that absorption is strong, the index is uncertain too, even at long wavelengths. In a magnet one shift for all transitions is crude, and those within an ion's own shell, which colour many such crystals, are missing. Local fields, which are strong in a molecule or a molecular ion, would lower the index most along its bonds, and can halve the birefringence.", "The remaining notes are on the crystal's structure and ground state.", "The crystal's relaxation moved far from the starting structure.", "Its cell's a ends 8% shorter than in the measured structure from which it began, which is beyond the usual error."]}, "run_times": {"this_property": ["HSE06 single point with band energies (76 atoms, 8 k-points, bands at 5 k-points, spin-polarised): 2.1 min on 32 vCPUs (AMD EPYC).", "r²SCAN+rVV10 single point with independent-particle optics (76 atoms, 40 k-points, 20-point k-mesh for the optics, 381 bands, k·p interpolation between the k-points, spin-polarised): 3.6 min on 16 vCPUs (AMD EPYC).", "r²SCAN+rVV10 single point with independent-particle optics (76 atoms, 40 k-points, 1 k-point for the optics, 103 empty bands, spin-polarised): 5.6 min on 16 vCPUs (AMD EPYC).", "Together these used 3.6 vCPU-hours."]}}